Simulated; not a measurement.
{"formula": "K2Rh2NpS6", "space_group": "C2/m", "property": "altermagnetism and spin splitting", "method": {"name": "r²SCAN", "program": "dft", "known_error": "Its classing of a given order agreed with a second analysis for all 137 antiferromagnets in our tests, so it is as sure as the calculated order and structure."}, "notes": ["These values belong to the calculated collinear order, which may well not be the real one, and another order would have others.", "The values leave out spin–orbit coupling.", "The remaining notes are on the crystal's structure and ground state.", "A partly filled 5f shell has several states in r²SCAN, and a calculation can end in one that is up to 0.1 eV per atom above the lowest, with another gap and another ranking of the magnetic orders.", "The moments on neptunium are the spins alone, without the orbital moment, which opposes the spin and is usually as large or larger. The real moments on neptunium, and their order, may be quite different, or they may vanish.", "r²SCAN puts the filled 5f levels of neptunium too high and the empty ones too low, so the real gap may be much wider than r²SCAN's.", "With spin–orbit coupling a gap in r²SCAN is usually too narrow, so it needn't be nearer the real one than the gap without.", "r²SCAN can choose the wrong magnetic order, or give one to a crystal that really has none."], "structure": {"cell": {"a": 6.135, "b": 10.85, "c": 7.836, "beta": 104.03}, "sites": [["K", "4g", 0, 0.1583, 0], ["Rh", "4h", 0, 0.3338, 0.5], ["Np", "2c", 0, 0, 0.5], ["S", "4i", 0.3132, 0, 0.3134], ["S", "8j", 0.2387, 0.1841, 0.6834]], "relaxed_in": "r²SCAN", "starting_structure": "a calculated one from the Alexandria database"}, "values": {"is_altermagnet": false, "largest_spin_moment_within_a_sphere_μB": 2.89}, "ground_state": {"method": "r²SCAN", "program": "dft", "energy_above_hull_meV_per_atom": 19, "magnetic_order": "antiferromagnetic"}, "notes_on_the_results": {"notes": ["In the calculated order, spins are parallel out to 6.14 Å, and opposed in all of the Np–Np pairs at 6.23 Å and in none at 7.84 Å. The real crystal's pattern can be another.", "It isn't an altermagnet, since a translation takes one spin's atoms to the other's, which makes the two spins' bands the same at every k-point. None of the orders that were searched is one."]}}